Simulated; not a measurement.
{"formula": "C9H9NNaO7PS", "space_group": "P-1", "property": "one free layer's structure and bands, and the energy to peel it off the crystal", "method": {"name": "r²SCAN+rVV10, with HSE06 for the gap that is marked so", "program": "dft", "known_error": "In our tests its exfoliation energies lay within the wide scatter of measurements for three crystals and 35% under the one measurement for a fourth, the gaps of 11 monolayers were on average a fifth narrower than tunnelling spectra give on a substrate (which itself narrows them), and the ionisation energies of three dichalcogenides were within 0.15 eV of the usual values on a substrate, so that with the narrow gaps their affinities came out 0.4 to 0.6 eV too large, while wide-gap BN's ionisation energy was 1.5 eV too small. Those tests were all without HSE06."}, "notes": ["Here k is in the reciprocal vectors of the layer's cell.", "The layer's values leave out spin–orbit coupling.", "The shortest contact between the crystal's layers is O–H.", "The layer was relaxed with about 14 Å of vacuum between its images, keeping its symmetry, and wasn't tested for distortions or unstable vibrations. Its cell is converged to about 0.3% by its stress, with any steps made between relaxations in fixed cells.", "The space group and the ground state are the bulk crystal's, as are the sizes of the errors in the later notes, though their warnings about the method hold for the layer too.", "The remaining notes are on the crystal's structure and ground state.", "The gap in r²SCAN+rVV10 is typically 20 to 30% too narrow, by our tests."], "caution": "Some of these results are doubtful; see the notes after them.", "values": {"exfoliation_energy_meV_per_Å2": 13.6, "exfoliation_energy_meV_per_atom": 17, "layer_band_gap_eV": 2.22, "layer_gap_is_direct": null, "layer_least_direct_gap_eV": 2.22, "layer_least_direct_gap_at": "k = (0, 0.5)", "layer_band_gap_hse06_eV": 2.91, "layer_ionisation_energy_eV": 5.24, "layer_electron_affinity_eV": 3.02, "layer_magnetic_order": "none", "layer_thickness_between_outermost_nuclei_Å": 9.89, "layer_strain_when_freed_percent": {"least": -1.7, "greatest": 0.5}, "layer_spacing_in_the_crystal_Å": 8.46, "shortest_contact_between_layers_Å": 2.51}, "structure": {"free_layer": {"layer_group_in_its_standard_setting": "p-1", "cell": {"a": 6.16, "b": 11.593, "gamma": 95.47}, "columns": ["element", "x", "y", "height_Å"], "atoms": [["Na", 0.1382, 0.1852, -2.401], ["Na", 0.8618, 0.8148, 2.401], ["C", 0.86, 0.397, -2.671], ["C", 0.1639, 0.5559, -2.592], ["C", 0.9614, 0.5082, -2.092], ["C", 0.2535, 0.6574, -2.034], ["C", 0.1418, 0.9187, -1.262], ["C", 0.8596, 0.5589, -1.054], ["C", 0.4912, 0.8244, -0.977], ["C", 0.2521, 0.821, -0.591], ["C", 0.9558, 0.6617, -0.434], ["C", 0.0442, 0.3383, 0.434], ["C", 0.7479, 0.1789, 0.591], ["C", 0.5088, 0.1756, 0.977], ["C", 0.1404, 0.4411, 1.054], ["C", 0.8582, 0.0813, 1.262], ["C", 0.7465, 0.3426, 2.034], ["C", 0.0386, 0.4918, 2.092], ["C", 0.8361, 0.4441, 2.592], ["C", 0.14, 0.603, 2.671], ["P", 0.6253, 0.0903, -3.658], ["P", 0.3747, 0.9097, 3.658], ["O", 0.9592, 0.3359, -3.406], ["O", 0.4817, 0.1813, -3.207], ["O", 0.8145, 0.0672, -2.761], ["O", 0.6562, 0.3725, -2.3], ["O", 0.9678, 0.8849, -1.962], ["O", 0.2179, 0.019, -1.125], ["O", 0.1199, 0.2883, -0.534], ["O", 0.8801, 0.7117, 0.534], ["O", 0.7821, 0.981, 1.125], ["O", 0.0322, 0.1151, 1.962], ["O", 0.3438, 0.6275, 2.3], ["O", 0.1855, 0.9328, 2.761], ["O", 0.5183, 0.8187, 3.207], ["O", 0.0408, 0.6641, 3.406], ["N", 0.1529, 0.7071, -0.99], ["N", 0.8471, 0.2929, 0.99], ["H", 0.7071, 0.1188, -4.946], ["H", 0.4926, 0.9855, -3.859], ["H", 0.2454, 0.5133, -3.381], ["H", 0.5938, 0.2956, -2.711], ["H", 0.9015, 0.9568, -2.321], ["H", 0.5617, 0.9125, -1.16], ["H", 0.7053, 0.5216, -0.661], ["H", 0.7648, 0.1675, -0.488], ["H", 0.5871, 0.7846, -0.223], ["H", 0.4129, 0.2154, 0.223], ["H", 0.2352, 0.8325, 0.488], ["H", 0.2947, 0.4784, 0.661], ["H", 0.4383, 0.0875, 1.16], ["H", 0.0985, 0.0432, 2.321], ["H", 0.4062, 0.7044, 2.711], ["H", 0.7546, 0.4867, 3.381], ["H", 0.5074, 0.0146, 3.859], ["H", 0.2929, 0.8812, 4.946], ["S", 0.4931, 0.7388, -2.51], ["S", 0.5069, 0.2612, 2.51]], "relaxed_in": "r²SCAN+rVV10"}, "bulk_crystal": {"cell": {"a": 6.206, "b": 8.836, "c": 11.626, "alpha": 98.76, "beta": 94.27, "gamma": 103.57}, "sites": [["Na", "2i", 0.2394, 0.2773, 0.2183], ["C", "2i", 0.0188, 0.6852, 0.5605], ["C", "2i", 0.0124, 0.9478, 0.3313], ["C", "2i", 0.0613, 0.2481, 0.5405], ["C", "2i", 0.0825, 0.8738, 0.4225], ["C", "2i", 0.2003, 0.1416, 0.9352], ["C", "2i", 0.2881, 0.0691, 0.8258], ["C", "2i", 0.2836, 0.3064, 0.5925], ["C", "2i", 0.3485, 0.2412, 0.6849], ["C", "2i", 0.459, 0.8803, 0.1652], ["P", "2i", 0.2189, 0.5823, 0.8494], ["O", "2i", 0.0483, 0.2176, 0.9147], ["O", "2i", 0.0629, 0.6827, 0.8912], ["O", "2i", 0.1067, 0.4048, 0.3888], ["O", "2i", 0.1276, 0.0627, 0.2959], ["O", "2i", 0.2353, 0.7353, 0.5891], ["O", "2i", 0.2728, 0.1263, 0.032], ["O", "2i", 0.385, 0.6489, 0.77], ["N", "2i", 0.206, 0.1179, 0.7201], ["H", "2i", -0.0032, 0.2594, 0.9933], ["H", "2i", 0.0897, 0.4331, 0.7934], ["H", "2i", 0.2311, 0.9407, 0.8183], ["H", "2i", 0.2525, 0.9197, 0.4632], ["H", "2i", 0.2858, 0.6925, 0.6607], ["H", "2i", 0.3375, 0.5512, 0.9482], ["H", "2i", 0.398, 0.4007, 0.5626], ["H", "2i", 0.3846, 0.8585, 0.0747], ["H", "2i", 0.39, 0.9672, 0.2168], ["S", "2i", 0.3974, 0.6981, 0.2265]], "relaxed_in": "r²SCAN+rVV10", "starting_structure": "a measured one from the Crystallography Open Database"}}, "ground_state": {"method": "r²SCAN+rVV10", "program": "dft", "energy_above_hull_meV_per_atom": 240, "magnetic_order": "none"}, "notes_on_the_results": {"notes": ["The layer's gap comes out indirect, with its valence top at Γ and its conduction bottom at k = (0, 0.5), but by under 0.1 eV, too little for the method to settle.", "In HSE06, by the DFT code, at the same positions and without spin–orbit coupling, the layer's gap is 2.91 eV, direct or nearly so. The crystal's gap in HSE06 is 2.76 eV."]}, "run_times": {"this_property": ["r²SCAN+rVV10 single point, 8 runs (58 atoms): from 14 s to 18 s (both of those: 32 k-points) on 16 vCPUs (AMD EPYC), summing to 2.0 min.", "r²SCAN+rVV10 relaxation in a fixed cell, 7 runs (58 atoms): from 28 s (8 k-points, cell with vacuum, 8 steps) to 61 s (8 k-points, cell with vacuum, 11 steps) on 16 vCPUs, summing to 5.1 min.", "r²SCAN+rVV10 single point with band energies, 2 runs (58 atoms, 8 k-points, cell with vacuum): 36 s (bands at 44 k-points) and 52 s (bands at 55 k-points) on 16 vCPUs (AMD EPYC).", "HSE06 single point with band energies, 2 runs (58 atoms): 32 s (16 k-points, bands at 3 k-points) and 36 s (4 k-points, bands at 1 k-point, cell with vacuum) on 32 vCPUs (AMD EPYC).", "Together these used 2.9 vCPU-hours."]}}